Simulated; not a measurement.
{"formula": "VCr4Ga", "space_group": "C2/m", "property": "altermagnetism and spin splitting", "method": {"name": "r²SCAN", "program": "dft", "known_error": "Its classing of a given order agreed with a second analysis for all 137 antiferromagnets in our tests, so it is as sure as the calculated order and structure."}, "notes": ["The remaining notes are on the crystal's structure and ground state.", "r²SCAN puts the magnetic metals Cr, Fe and Co too low in energy beside many of their compounds, so one that has been made can seem unstable, most of all where that element is among its competing phases.", "r²SCAN can give a metal moments that are too large, or that the real one lacks, and can choose the wrong order.", "r²SCAN's large moments on Cr made several metals' volumes over 5% too large in our tests."], "structure": {"cell": {"a": 9.458, "b": 3.022, "c": 5.914, "beta": 108.1}, "sites": [["V", "2a", 0, 0, 0], ["Cr", "4i", 0.3261, 0, 0.6689], ["Cr", "4i", 0.331, 0, 0.1597], ["Ga", "2c", 0, 0, 0.5]], "relaxed_in": "r²SCAN", "starting_structure": "a calculated one from the Alexandria database"}, "values": {"is_altermagnet": false, "largest_spin_moment_within_a_sphere_μB": 2.53}, "ground_state": {"method": "r²SCAN", "program": "dft", "energy_above_hull_meV_per_atom": 39, "magnetic_order": "antiferromagnetic"}, "notes_on_the_results": {"notes": ["In the calculated order, spins are opposed in all of the Cr2–Cr2 pairs at 2.53 Å and in all of the Cr1–Cr2 pairs at 2.54 Å. An element's sites are numbered as they come in the structure. The real crystal's pattern can be another.", "It isn't an altermagnet, since a translation takes one spin's atoms to the other's, which makes the two spins' bands the same at every k-point. None of the orders that were searched is one."]}}